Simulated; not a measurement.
{"formula": "Tl2PtBr4Cl2", "space_group": "C2/m", "property": "Bader charges", "method": {"name": "r²SCAN+rVV10, with Bader's analysis of the density", "program": "our DFT code", "known_error": "In our tests on over 100 crystals, our DFT code's and VASP's mean charges of an element differed by 0.01 e in the median, and by about 0.3 e at most, in perchlorates, where our DFT code's match a calculation with all the electrons."}, "notes": ["A Bader charge is not an oxidation state: in a salt it's usually smaller, and in an alloy it also counts how the atoms share the space.", "Our own script averages the atoms' charges, and gives any maximum of the density on a bond between two like atoms of a non-metal or metalloid to those atoms.", "The values leave out spin–orbit coupling.", "The remaining notes are on the crystal's structure and ground state.", "In our tests on compounds of Rh, Ir, Pd, Pt or Au with oxygen or a halogen, the gap in r²SCAN+rVV10 was typically 30 to 50% narrower than HSE06's, which may itself be too wide."], "values": {"mean_charges_e": {"Tl": 0.75, "Pt": 0.8, "Br": -0.34, "Cl": -0.46}, "mean_basin_volumes_Å3": {"Tl": 29.9, "Pt": 15.2, "Br": 30.8, "Cl": 26.9}}, "structure": {"cell": {"a": 12.092, "b": 7.16, "c": 7.246, "beta": 126.54}, "sites": [["Tl", "4i", 0.2493, 0, 0.7323], ["Pt", "2a", 0, 0, 0], ["Br", "8j", 0.0156, 0.2438, 0.7742], ["Cl", "4i", 0.2389, 0, 0.2655]], "relaxed_in": "r²SCAN+rVV10", "starting_structure": "a calculated one from the Alexandria database"}, "ground_state": {"method": "r²SCAN+rVV10", "program": "our DFT code", "energy_above_hull_meV_per_atom": 2, "magnetic_order": "none"}, "run_times": {"this_property": ["Our DFT code, r²SCAN+rVV10 single point with Bader charges (9 atoms, 144 k-points): 37 s on 4 vCPUs (Intel Xeon)."]}}